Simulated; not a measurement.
{"material": "Fd-3m C(111) on Fm-3m TiN(100)", "what": "A dielectric film's permittivity, and the inverse capacitance of its ideal interface, calculated in r²SCAN+rVV10", "check_against_measurements": "The interface capacitance from this method failed its check against measurements, so it is only an ideal, abrupt interface's and shouldn't be taken for a real device's. On six measured capacitors it did worse than guessing, being about 60 m²/F too low for two of amorphous Al₂O₃, for which sapphire stood in, and from 7 too low to 9 too high for the others. The permittivities were far better than guessing, but also missed the bars that were set beforehand: the static one through a few crystals with soft modes, and the electronic one narrowly.", "cell": {"method": "Both lattices are from r²SCAN+rVV10 in VASP, and the electrode is strained to fit the film. This is the pair's smallest fit, whose faces needn't be those that would grow. The learned potential PET-MAD, with D3's dispersion, relaxed 32 placings and chose the endings and how the two lie. r²SCAN+rVV10 in our DFT code then relaxed the stack to 0.01 eV/Å, within any symmetry that it nearly had, and with the electrode's last 3 Å held where that potential left it. The DFT runs have no spin. It wasn't searched for unstable modes, and nothing tests whether the two would react.", "film": {"bulk_lattice_lengths_A": [3.559, 3.559, 3.559], "atoms": 115, "thickness_between_outer_atoms_A": 22.1, "plane_at_the_interface_before_relaxing": "5 C"}, "electrode": {"bulk_lattice_lengths_A": [4.233, 4.233, 4.233], "atoms": 30, "thickness_between_outer_atoms_A": 8.8, "plane_at_the_interface_before_relaxing": "3 Ti and 3 N", "strain_in_the_plane": "+3.0% and −0.9%"}, "shortest_distance_across": "2.22 Å, from the electrode's Ti to the film's C"}, "warnings": ["Hydrogen closes the film's outer face."], "with_frozen_ions": {"method": "r²SCAN+rVV10, with electrons and then holes drawn in by a charged sheet over the film. The ions are frozen.", "program": "our DFT code", "no_value": "The gate changed the filling of the film's own levels by more than our limit, which is 2% of the added carriers, with both electrons and holes. That says nothing of a real stack's leakage, since this functional's gaps are too narrow and the levels may belong to the film's cut faces."}, "bulk_crystal": {"method": "The dielectric response of the film's bulk crystal in r²SCAN+rVV10, along the film's normal, at 0 K and in a fixed cell", "program": "our DFT code", "known_error": "Against measurements, the electronic value was 5% too high on average (41 crystals). The static one was a median of 5% off (43), but up to 60% too high where a mode is soft, and over three times too high in rutile.", "pressure_at_this_lattice_GPa": -0.5, "static_permittivity": 5.79, "electronic_permittivity": 5.79}, "structure": {"about": "As relaxed above. The first 115 atoms are the film's.", "cell_in_the_plane_A": [[0.0, 4.359], [-6.291, -2.179]], "symbols": "C C C C C C C C C C C C C C C C C C C C C C H C C C C C C C C C C C C C C C C C C C C C C H C C C C C C C C C C C C C C C C C C C C C C H C C C C C C C C C C C C C C C C C C C C C C H C C C C C C C C C C C C C C C C C C C C C C H Ti N Ti N Ti N Ti N Ti N Ti N Ti N Ti N Ti N Ti N Ti N Ti N Ti N Ti N Ti N", "positions_A": "-5.07 0.04 37.74; -3.82 0.77 37.25; -3.82 0.77 35.70; -5.07 1.50 35.19; -5.07 1.50 33.65; -5.07 0.04 33.14; -5.07 0.04 31.60; -3.81 0.77 31.08; -3.81 0.77 29.54; -5.07 1.50 29.03; -5.07 1.50 27.49; -5.07 0.04 26.98; -5.07 0.04 25.44; -3.81 0.77 24.92; -3.81 0.77 23.38; -5.07 1.50 22.87; -5.07 1.50 21.33; -5.07 0.04 20.82; -5.07 0.04 19.27; -3.81 0.78 18.78; -3.81 0.79 17.21; -5.08 1.48 16.71; -5.07 0.04 38.84; -2.56 0.04 37.74; -1.30 0.77 37.25; -1.30 0.77 35.70; -2.56 1.50 35.19; -2.56 1.50 33.65; -2.56 0.04 33.14; -2.56 0.04 31.60; -1.30 0.77 31.08; -1.30 0.77 29.54; -2.56 1.50 29.03; -2.56 1.50 27.49; -2.56 0.04 26.98; -2.56 0.04 25.44; -1.30 0.77 24.92; -1.30 0.77 23.38; -2.56 1.50 22.87; -2.55 1.50 21.33; -2.56 0.04 20.82; -2.56 0.05 19.27; -1.30 0.77 18.76; -1.30 0.77 17.17; -2.57 1.53 16.73; -2.56 0.04 38.84; -3.82 2.22 37.74; -2.56 2.95 37.25; -2.56 2.95 35.70; -3.82 -0.68 35.19; -3.81 -0.68 33.65; -3.81 2.22 33.14; -3.81 2.22 31.60; -2.56 2.95 31.08; -2.56 2.95 29.54; -3.81 -0.68 29.03; -3.81 -0.68 27.49; -3.81 2.22 26.98; -3.81 2.22 25.44; -2.56 2.95 24.92; -2.56 2.95 23.38; -3.81 -0.68 22.87; -3.81 -0.68 21.33; -3.81 2.22 20.82; -3.81 2.23 19.27; -2.55 2.96 18.78; -2.56 2.97 17.21; -3.80 -0.65 16.74; -3.82 2.22 38.84; -6.33 -2.14 37.74; -5.07 -1.41 37.25; -5.07 -1.41 35.70; -6.33 -0.68 35.19; -0.04 1.50 33.65; -0.04 0.04 33.14; -0.04 0.04 31.60; -5.07 -1.41 31.08; -5.07 -1.41 29.54; -0.04 1.50 29.03; -0.04 1.50 27.49; -0.04 0.04 26.98; -0.04 0.04 25.44; -5.07 -1.41 24.92; -5.07 -1.41 23.38; -6.33 -0.68 22.87; -6.33 -0.68 21.33; -0.04 0.04 20.81; -6.33 2.22 19.26; -5.07 -1.41 18.76; -5.06 -1.41 17.17; -0.04 1.46 16.71; -6.33 -2.14 38.84; -1.30 2.22 37.74; -6.33 0.77 37.25; -6.33 0.77 35.70; -1.30 3.68 35.19; -1.30 3.68 33.65; -1.30 2.22 33.14; -1.30 2.22 31.60; -6.33 0.77 31.08; -6.33 0.77 29.54; -1.30 3.68 29.03; -1.30 3.68 27.49; -1.30 2.22 26.98; -1.30 2.22 25.44; -0.04 2.95 24.92; -0.04 2.95 23.38; -1.30 3.68 22.87; -1.30 3.67 21.33; -1.30 2.22 20.82; -1.30 2.22 19.27; -0.04 2.94 18.76; -0.04 2.93 17.17; -1.29 3.66 16.71; -1.30 2.22 38.84; 0.00 0.49 6.17; 0.00 2.67 6.00; 0.00 2.67 8.16; 0.00 0.49 8.15; -0.01 0.49 10.21; -0.01 2.67 10.28; -0.01 2.64 12.44; -0.01 0.50 12.38; -0.01 0.43 14.75; -0.01 2.68 14.34; -4.20 0.49 6.17; -4.20 2.67 6.00; -4.20 2.67 8.16; -4.20 0.49 8.15; -4.20 0.49 10.21; -4.20 2.67 10.28; -4.19 2.68 12.42; -4.20 0.48 12.37; -4.18 0.54 14.84; -4.21 2.65 14.34; -2.10 2.66 6.17; -2.10 0.49 6.00; -2.10 0.49 8.16; -2.10 2.67 8.15; -2.10 2.67 10.21; -2.10 0.49 10.28; -2.11 0.50 12.42; -2.10 2.66 12.37; -2.13 2.71 14.84; -2.09 0.47 14.34"}, "run_times": ["structure search with the learned potential PET-MAD and D3 (145 atoms): 451 s on 16 vCPUs (AMD EPYC).", "r²SCAN+rVV10 relaxation of the stack in our DFT code (145 atoms): 567 s on 16 vCPUs (AMD EPYC).", "r²SCAN+rVV10 gating of the stack with frozen ions in our DFT code, 2 runs (145 atoms): 397 to 563 s each on 16 vCPUs (AMD EPYC, Intel Xeon).", "r²SCAN+rVV10 dielectric response of the bulk crystal in our DFT code (2 atoms): 11 s on 16 vCPUs (AMD EPYC)."]}